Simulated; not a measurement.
{"formula": "Zr3V3C", "space_group": "Fd-3m", "property": "dilute substitutional solute", "of": {"solute": "O", "on_the_site_of": "C"}, "method": {"name": "r²SCAN supercell, relaxed in a fixed cell and corrected for its strain", "program": "dft", "known_error": "In pure non-magnetic metals, plain r²SCAN missed 22 measured heats of solution by 0.13 eV on average and up to 0.5, 32 changes of volume by 0.6 Å³ and up to 3.8, with transition metals' the worst, and 18 bindings with a vacancy by 0.07 eV and up to 0.2, and all three heats at saturation were 0.3 to 0.7 eV too high; no compound was checked; no magnet was checked in this functional."}, "notes": ["One atom of O took the place of one of C in an antiferromagnetic supercell of 56 atoms that repeats every 8.7 Å, and the atoms were relaxed in the fixed cell.", "The remaining notes are on the crystal's structure and ground state.", "r²SCAN can give a metal moments that are too large, or that the real one lacks, and can choose the wrong order."], "caution": "The crystal's structure or ground state is in some doubt; see the notes after the results.", "values": {"replaces": "C", "heat_of_solution_from_its_element_eV": -6.81, "chemical_potential_of_the_replaced_atom_for_that_heat_from_its_element_eV": -2.22, "heat_of_solution_at_saturation_eV": -0.69, "change_of_volume_Å3_per_solute_atom": -4.2}, "structure": {"origin_choice": 2, "cell": {"a": 12.302}, "sites": [["Zr", "48f", 0.4359, 0.125, 0.125], ["V", "16c", 0, 0, 0], ["V", "32e", 0.2012, 0.2012, 0.2012], ["C", "16d", 0.5, 0.5, 0.5]], "relaxed_in": "r²SCAN", "starting_structure": "a calculated one from the Materials Project"}, "ground_state": {"method": "r²SCAN", "program": "dft", "energy_above_hull_meV_per_atom": 87, "magnetic_order": "antiferromagnetic"}, "notes_on_the_results": {"notes": ["Its heat of solution on C is −6.81 eV, counted from O₂ molecules, so dissolving it gives off heat. By these energies the host lies above a mixture of other phases, and so can't grow in equilibrium. The conditions that those would set stand in for its growth, with a chemical potential, counted from the element at 0 K, of −2.22 eV for C. At saturation the heat on C is −0.69 eV, with chemical potentials, counted from the elements at 0 K, of −6.12 eV for O and −2.22 eV for C, in equilibrium with elemental Zr, solid Zr₂C (structure by analogy) and solid Zr₆O (structure by analogy). That heat depends on how stable solid Zr₂C and solid Zr₆O really are, for which only a predicted structure was used. With little or no cost even then, it may dissolve far beyond the dilute limit, or form a compound that isn't listed. The other elements' sites weren't calculated, and may be cheaper. The host lies 87 meV per atom above its competing phases of other formulas, and is taken as level with them for the chemical potentials, which is a convention: setting them by the host and some of those phases could move a heat by many times that much.", "Relaxing moves the nearest atoms: 6 Zr by under 0.01 Å. The O stays on the site, and as nearest neighbours has 6 Zr at 2.31 Å. By the cell's stress and the host's bulk modulus, each atom of O would shrink the crystal by 4.2 Å³, or 25% of a mean atom's volume. The O itself has next to no moment. The cell has a net moment of 0.71 μB.", "No site between the atoms was calculated. The cell was relaxed again after the O had been pushed 0.3 Å off its place, so that no symmetry could hold it. That gained no more than 0.02 eV. A lower form may still have been missed. Zero-point motion and the entropy of vibrations are left out.", "The remaining notes are on the crystal's structure and ground state.", "In its magnetic order, a distortion strains the crystal by up to 0.7% and shifts atoms by up to 0.01 Å, which is averaged out in the structure that is given."]}, "run_times": {"this_property": ["Choice of a supercell: 2 s on 16 vCPUs (Intel Xeon).", "r²SCAN single point (28 atoms, 300 k-points, spin-polarised): 3.0 min on 16 vCPUs (AMD EPYC).", "r²SCAN single point, 3 runs (spin-polarised): from 76 s (28 atoms, 300 k-points) to 4.9 min (56 atoms, 150 k-points) on 16 vCPUs (AMD EPYC), summing to 7.5 min.", "r²SCAN relaxation in a fixed cell, 3 runs (56 atoms, 3×3×3 k-mesh, spin-polarised): from 86 s (5 steps) to 4.8 min (6 steps) on 16 vCPUs (AMD EPYC), summing to 7.9 min.", "Together these used 4.9 vCPU-hours.", "Its runs, timed or not, include those on the perfect crystal, but not any shared ones behind its elements' energies and its competing phases."]}}